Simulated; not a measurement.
{"formula": "ZrCuAl", "space_group": "Imm2", "property": "electric field gradients and quadrupole couplings", "method": {"name": "r²SCAN", "program": "dft", "known_error": "In our tests on 74 crystals, 83 quadrupole couplings of various elements lay typically 10% from the measured ones, and within 25% four times in five, though small ones can be far off."}, "notes": ["The gradients are for atoms at rest. Vzz is the tensor's principal value of largest size. A coupling is the size of eQVzz/h, for the isotope's tabulated quadrupole moment Q (Stone, IAEA, INDC(NDS)-0833, 2021). A site's number counts its element's sites in the structure's order."], "caution": "Some of these results are doubtful; see the notes after them.", "values": {"sites": {"Zr1": {"Vzz_1e21_V_per_m2": -9.42, "asymmetry": 0.4, "isotope": "91Zr", "quadrupole_coupling_size_MHz": 40.1, "highest_NQR_line_MHz": 11.7}, "Zr2": {"Vzz_1e21_V_per_m2": -10.2, "asymmetry": 0.3, "isotope": "91Zr", "quadrupole_coupling_size_MHz": 43.2, "highest_NQR_line_MHz": 12.7}, "Cu": {"Vzz_1e21_V_per_m2": 2.91, "asymmetry": 0.01, "Vzz_axis": "along b", "isotope": "63Cu", "quadrupole_coupling_size_MHz": 15.5, "highest_NQR_line_MHz": 7.73}, "Al": {"Vzz_1e21_V_per_m2": 2.46, "asymmetry": 0.05, "isotope": "27Al", "quadrupole_coupling_size_MHz": 8.73, "highest_NQR_line_MHz": 2.62}}}, "structure": {"cell": {"a": 4.218, "b": 6.507, "c": 7.328}, "sites": [["Zr", "2a", 0, 0, 0], ["Zr", "2b", 0, 0.5, 0.0422], ["Cu", "4d", 0, 0.2126, 0.353], ["Al", "4d", 0, 0.2702, 0.6853]], "relaxed_in": "r²SCAN", "starting_structure": "a calculated one from the Alexandria database"}, "ground_state": {"method": "r²SCAN", "program": "dft", "energy_above_hull_meV_per_atom": 48, "magnetic_order": "none"}, "notes_on_the_results": {"notes": ["Among the atoms of Cu, Vzz lies along 2 different directions.", "By Löwdin's projections, Cu's d orbitals hold 9.66 electrons, and dxy + dx²−y² − (dxz + dyz)/2 − dz² is −0.04, with z along the axis of Vzz. These counts move charge from anions to cations, so they compare only between sites with like neighbours, and to about 0.03 electron. A positive imbalance makes Vzz more positive, but uneven p orbitals, which aren't counted, often outweigh it.", "At Zr1, Zr2 and Al, a coarser mesh of k-points may change the gradient by up to a quarter, or by 0.04 × 10²¹ V/m² where it is small.", "The remaining notes are on the crystal's structure and ground state.", "The crystal lies 48 meV per atom above another structure of this formula, one from Alexandria in space group P-62m."]}, "run_times": {"this_property": ["r²SCAN single point with electric field gradients, 2 runs (6 atoms): 10 s (2,048 k-points) and 46 s (4,608 k-points) on 16 vCPUs.", "r²SCAN single point (6 atoms, 1,008 k-points): 55 s on 4 vCPUs (Intel Xeon).", "Together these used 19 vCPU-minutes."]}}